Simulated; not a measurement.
{"formula": "Ti4SnSbN2", "space_group": "P-6m2", "property": "Bader charges", "method": {"name": "r²SCAN, with Bader's analysis of the density", "program": "our DFT code", "known_error": "In our tests on over 100 crystals, our DFT code's and VASP's mean charges of an element differed by 0.01 e in the median, and by about 0.3 e at most, in perchlorates, where our DFT code's match a calculation with all the electrons."}, "notes": ["A Bader charge is not an oxidation state: in a salt it's usually smaller, and in an alloy it also counts how the atoms share the space.", "Our own script averages the atoms' charges, and gives any maximum of the density on a bond between two like atoms of a non-metal or metalloid to those atoms.", "Electrons between the atoms, as in an electride, count as an atom's unless the density has a maximum there.", "The values leave out spin–orbit coupling."], "structure": {"cell": {"a": 3.21, "c": 13.025}, "sites": [["Ti", "2g", 0, 0, 0.3329], ["Ti", "2h", "1/3", "2/3", 0.1769], ["Sn", "1a", 0, 0, 0], ["Sb", "1d", "1/3", "2/3", 0.5], ["N", "2i", "2/3", "1/3", 0.2544]], "relaxed_in": "r²SCAN", "starting_structure": "a calculated one from the Open Quantum Materials Database"}, "values": {"mean_charges_e": {"Ti": 1.44, "Sn": -0.91, "Sb": -0.95, "N": -1.95}, "mean_basin_volumes_Å3": {"Ti": 9.9, "Sn": 26.5, "Sb": 25.4, "N": 12.3}}, "ground_state": {"method": "r²SCAN", "program": "our DFT code", "energy_above_hull_meV_per_atom": 67, "magnetic_order": "none"}, "run_times": {"this_property": ["Our DFT code, r²SCAN single point with Bader charges (8 atoms, 900 k-points): 24 s on 4 vCPUs (AMD EPYC)."]}}